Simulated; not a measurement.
{"formula": "PrMnB4", "space_group": "Pbam", "property": "surface energy and work function", "of": {"face": "(0 1 0)", "terminations": ["2 B, with Pr at 0.39 Å beneath it as cut", "2 B, with Pr at 0.40 Å beneath it as cut"]}, "method": {"name": "r²SCAN on a slab", "program": "our DFT code", "known_error": "In our r²SCAN tests on four faces of Fe and Ni, work functions were 0.25 to 1.0 eV too low, and Fe's mean surface energy matched measurement; other magnets' are untested."}, "notes": ["The slab was started in the crystal's magnetic order, and no other was tried at the face.", "The surface stress is rough: in our test on one face of a metal, it went from 0.8 to 1.9 N/m with the mesh and the thickness.", "The moments are sizes, for each element's outermost atoms, however deep those lie. Each is within a sphere whose radius is about 0.4 of its atom's shortest bond, so a change in that bond at the face changes the value by that alone.", "The cut breaks 36.8 Pr–B (2.75 to 2.81 Å), 9.2 B–B (1.94 to 1.98 Å), 9.2 Pr–Mn (3.11 to 3.12 Å) and 9.2 Pr–Pr (3.82 to 3.85 Å) bonds per nm², for the two new faces together.", "The slab's two sides differ, so its energy and stress are their means, and any pair of numbers is in the order of the terminations.", "The slab is bare and stoichiometric. A learned potential (PET-OMat) chose its cut and starting positions, from which r²SCAN relaxed it, with its middle held. A reconstruction may have been missed, and no other thickness was tried.", "The remaining notes are on the crystal's structure and ground state.", "A real form can lie above another if it is made at high pressure or temperature. DFT can also misrank two forms, as r²SCAN puts rutile above anatase, and hcp Co above bcc.", "Pr is calculated as trivalent, with its 4f electrons held in the core, so their moment and levels are left out. Its PAW file is pslibrary's, regenerated with an added f projector that was set by agreement with VASP.", "r²SCAN can give a metal moments that are too large, or that the real one lacks, and can choose the wrong order."], "caution": "The crystal's structure or ground state is in some doubt; see the notes after the results.", "values": {"mean_surface_energy_J_per_m2": 2.22, "work_function_eV": [3.62, 3.61], "mean_tensile_surface_stress_averaged_over_directions_N_per_m": 0.6, "outer_atoms_move_out_from_slab_middle_A": [{"B": -0.17}, {"B": -0.17}], "moment_within_spheres_of_topmost_atoms_μB": [{"Mn": 2.5}, {"Mn": 2.49}], "their_moment_within_spheres_in_the_crystal_μB": [{"Mn": 2.62}, {"Mn": 2.58}]}, "structure": {"cell": {"a": 6.089, "b": 11.819, "c": 3.568}, "sites": [["Pr", "4g", 0.1249, 0.1515, 0], ["Mn", "4g", 0.1311, 0.4149, 0], ["B", "4h", 0.0216, 0.6872, 0.5], ["B", "4h", 0.1106, 0.5453, 0.5], ["B", "4h", 0.1422, 0.9668, 0.5], ["B", "4h", 0.2211, 0.8175, 0.5]], "relaxed_in": "r²SCAN", "starting_structure": "a calculated one from the Materials Project", "slab": {"atoms": 48, "thickness_A": 11.8, "surface_cell": {"a": 3.57, "b": 12.18, "gamma": 90.0}}}, "ground_state": {"method": "r²SCAN", "program": "our DFT code", "energy_above_hull_meV_per_atom": 60, "magnetic_order_without_4f_moments": "antiferromagnetic"}, "notes_on_the_results": {"notes": ["The remaining notes are on the crystal's structure and ground state.", "Another structure of this formula, one built by analogy with a form of PrNiB₄, in space group I4/mmm, lies 22 meV per atom below the crystal."]}, "run_times": {"this_property": ["The learned potential PET-OMat, first guess at the structure, which DFT may not use (48 atoms): 12 s on 4 vCPUs (Intel Xeon).", "The learned potential PET-OMat, screening and relaxations of candidate slabs, 4 runs: from 77 s (at most 96 atoms, 1 face) to 8.9 min (at most 200 atoms, 8 faces) on 16 vCPUs (AMD EPYC), summing to 18 min.", "Our DFT code, r²SCAN relaxation in a fixed cell, 3 runs (spin-polarised, cell with vacuum): from 78 s (48 atoms, 33 k-points, 5 steps) to 6.9 min (96 atoms, 22 k-points, 6 steps) on 16 vCPUs, summing to 10 min.", "Our DFT code, r²SCAN single point, 6 runs (spin-polarised): from 76 s (48 atoms, 480 k-points) to 11 min (96 atoms, 48 k-points, cell with vacuum) on 16 vCPUs, summing to 25 min.", "Together these used 14 vCPU-hours.", "These runs were for 3 cuts of its faces together."]}}